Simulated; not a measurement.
{"formula": "HfO2", "space_group": "Pca2_1", "property": "a dopant's or impurity's charge states, levels and formation energy", "of": {"defect": "C on Hf's site"}, "series": ["Guests on Hf's site in HfO2 (Pca2_1)", "C on Hf's site in different crystals"], "results": {"r²SCAN": {"method": {"name": "r²SCAN supercell at one k-point, searched from several starting structures in PBEsol, corrected for its size, and set against HSE06's band edges, with the energies of the states that are stable or nearly so from a larger supercell of 192 atoms", "program": "VASP 6.6.1 for the supercells and the alignment of the band edges, and our DFT code for the host's permittivities, gap in HSE06 and competing phases, with our own scripts for the search, the relaxations and the size correction", "known_error": "As it's run here, against 16 measured levels of s and p elements on a site (12 in Si or Ge), this method was 0.09 eV off on average, or 7% of the gap (34% at worst), where guessing mid-gap is 31% off. That passed our mark. It gave no value for 2 more. The tests of the method as it's run here weren't blind: the calculation, and our rules for which values count, were refined after results on those cases had been seen, though nothing was fitted to them. Localised holes have come out as much as 0.8 eV too deep, which for Zn in Ga₂O₃ was 108% of the measured depth. Formation energies were checked only for 8 interstitial 3d metals in Si, and were 0.43 eV (16%) from measured ones on average, and mostly too low.", "formation_energies": "They are VASP's, all lowered by 0.38 eV, which is our DFT code's difference from it on single points at a charge of 0, each with its own elements. That is because VASP's PAW files here are lighter. At a charge of −4 the shifted energy still lies about 0.24 eV below our DFT code's. The codes' difference can change with the guest's valence and bonds, so at another charge most of that shift may not apply."}, "values": {"host_band_gap_in_HSE06_eV": 6.08, "stable_charges": [3, 1, 0, -2, -3, -4], "further_charges_may_be_stable": true, "transition_levels": [{"charges": "+3/+1", "above_valence_band_eV": null, "below_conduction_band_eV": null}, {"charges": "+1/0", "rests_on": "the carrier's orbital in the distorted cell without it, which avoids self-interaction", "above_valence_band_eV": 1.05, "below_conduction_band_eV": 5.04, "kind": "hole localised at the defect"}, {"charges": "0/-2", "above_valence_band_eV": 4.07, "below_conduction_band_eV": 2.01}, {"charges": "-2/-3", "above_valence_band_eV": 4.77, "below_conduction_band_eV": 1.31}, {"charges": "-3/-4", "above_valence_band_eV": 4.95, "below_conduction_band_eV": 1.13}], "formation_energy_with_fermi_level_at_valence_band_top_eV": {"+3": 0.15, "+2": 0.73, "+1": 1.23, "0": 2.27, "-1": 6.99, "-2": 10.42, "-3": 15.19, "-4": 20.14}, "formation_energy_with_fermi_level_in_mid_gap_eV": 2.27, "growth_for_these_energies": {"favours_the_defect": "most", "chemical_potentials_from_elements_at_0_K_eV": {"C": -1.89, "Hf": -9.15}, "in_equilibrium_with": ["solid CO₂ from the Materials Project"]}, "unpaired_electrons": {"+3": 1, "+1": 1, "0": 0, "-2": 0, "-3": 1, "-4": null}, "capture_of_a_carrier": {"charge_before": -3, "captures": "hole", "zero_phonon_line_eV": 4.77, "relaxation_energy_eV": 1.38, "mean_phonon_energy_meV": 80, "huang_rhys_factor": null, "classical_barrier_to_nonradiative_capture_eV": 2.07, "emission_peak_if_radiative_eV": 3.38, "emission_width_at_300_K_eV": 0.82}}, "bader_charges": {"method": "Bader's partition of r²SCAN's density in our DFT code, on VASP's structures and spins, in units of e. They are usually much smaller than formal charges.", "by_the_cell's_charge": {"+4": {"guest": 2.34, "atom_that_it_replaces": 2.74, "nearest_neighbours": [{"element": "O", "count": 3, "mean_charge": -1.3, "in_the_perfect_crystal": -1.37}]}, "+3": {"guest": 2.33, "atom_that_it_replaces": 2.74, "nearest_neighbours": [{"element": "O", "count": 3, "mean_charge": -1.29, "in_the_perfect_crystal": -1.36}]}, "0": {"guest": 2.32, "atom_that_it_replaces": 2.74, "nearest_neighbours": [{"element": "O", "count": 3, "mean_charge": -1.29, "in_the_perfect_crystal": -1.36}]}, "−2": {"guest": 1.19, "atom_that_it_replaces": 2.74, "nearest_neighbours": [{"element": "O", "count": 2, "mean_charge": -1.31, "in_the_perfect_crystal": -1.36}]}, "−3": {"guest": 0.6, "atom_that_it_replaces": 2.74, "nearest_neighbours": [{"element": "O", "count": 2, "mean_charge": -1.29, "in_the_perfect_crystal": -1.36}]}, "−4": {"guest": 0.02, "atom_that_it_replaces": 2.74, "nearest_neighbours": [{"element": "O", "count": 1, "mean_charge": -1.3, "in_the_perfect_crystal": -1.36}]}}}, "second_code": {"method": "Our DFT code repeated the stable states in r²SCAN as single points on VASP's structures and spins, with its own PAW files and its own energies of the elements. It then searched each for a lower electronic state, with the spin free and the atoms held. The structures, the band edges, any change in a larger supercell and any hydrogen-like estimate are taken from the first calculation, so those aren't checked. For a localised carrier only the closed shell at its structure was repeated, since its energy is taken from that.", "levels_above_valence_band": {"(+1/0)": {"VASP_eV": 1.05, "dft_eV": 1.05, "difference_as_percent_of_the_gap": 0.1}, "(0/−2)": {"VASP_eV": 4.07, "dft_eV": 4.13, "difference_as_percent_of_the_gap": 0.9}, "(−2/−3)": {"VASP_eV": 4.77, "dft_eV": 4.86, "difference_as_percent_of_the_gap": 1.5}, "(−3/−4)": {"VASP_eV": 4.95, "dft_eV": 4.99, "difference_as_percent_of_the_gap": 0.6}}, "formation_energy_from_the_elements_in_mid_gap": {"VASP_eV": 9.91, "dft_eV": 9.53, "difference_as_percent": -3.8}, "search_by_charge": {"+4": "It found no state more than 0.05 eV lower.", "+3": "It found no state more than 0.05 eV lower.", "0": "It found no state more than 0.05 eV lower.", "−2": "It found no state more than 0.05 eV lower.", "−3": "It found no state more than 0.05 eV lower.", "−4": "It found no state more than 0.05 eV lower."}}, "g0w0": {"method": "Our DFT code ran G₀W₀ from r²SCAN, without spin–orbit coupling, on the host's own cell, with a k-mesh of 3×3×3, and on the defect's closed shells, with the supercell's 96 sites and one k-point. A closed shell's quasiparticle gives the level with the atoms held, and our own code corrects that for the cell's size, taking its charge as a point. VASP's energy of the relaxation that follows is added where an electron leaves, and subtracted where one arrives. A level that takes several electrons at once is the mean of its steps. These levels weren't converged in the cell's size or checked against measurements, and a d or f level can depend strongly on the functional from which G₀W₀ starts.", "host's_gap_eV": 6.45, "levels": {"(0/−2)": {"r²SCAN's_level_as_percent_of_HSE06's_gap": 67, "G₀W₀'s_level_above_its_valence_band_eV": 4.31, "as_percent_of_its_gap": 67, "steps": [{"from_charge": 0, "to_charge": -1, "G₀W₀'s_level_with_the_atoms_held_eV": 6.22, "r²SCAN's_relaxation_energy_eV": 0.96}, {"from_charge": -2, "to_charge": -1, "G₀W₀'s_level_with_the_atoms_held_eV": 1.1, "r²SCAN's_relaxation_energy_eV": 2.17, "change_in_a_larger_supercell_eV": 0.11}]}, "(−2/−3)": {"r²SCAN's_level_as_percent_of_HSE06's_gap": 78, "G₀W₀'s_level_above_its_valence_band_eV": 5.34, "as_percent_of_its_gap": 83, "steps": [{"from_charge": -2, "to_charge": -3, "G₀W₀'s_level_with_the_atoms_held_eV": 6.66, "r²SCAN's_relaxation_energy_eV": 1.32, "change_in_a_larger_supercell_eV": 0.01}]}}}}, "HSE06": {"method": {"name": "HSE06 supercell at one k-point, with the atoms relaxed from where r²SCAN left them after a search in PBEsol, and corrected for its size, with r²SCAN's changes of energy in a larger supercell of 192 atoms", "program": "Our DFT code, after the semilocal runs in VASP 6.6.1, with our own scripts for the search, the relaxations and the size correction", "known_error": "As it's run here, against 18 measured levels of s and p elements on a site (13 in Si or Ge), this method was 0.08 eV off on average, or 9% of the gap (36% at worst), and mostly too high, where guessing mid-gap is 32% off. That passed our mark. The tests of the method as it's run here weren't blind: the calculation, and our rules for which values count, were refined after results on those cases had been seen, though nothing was fitted to them. It usually binds a localised hole less deeply than the study in r²SCAN does."}, "values": {"host_band_gap_eV": 6.09, "stable_charges": [4, 3, 2, 0, -2, -3, -4], "further_charges_may_be_stable": true, "transition_levels": [{"charges": "+4/+3", "above_valence_band_eV": 0.67, "below_conduction_band_eV": 5.43}, {"charges": "+3/+2", "above_valence_band_eV": 0.67, "below_conduction_band_eV": 5.42}, {"charges": "+2/0", "above_valence_band_eV": 0.92, "below_conduction_band_eV": 5.17}, {"charges": "0/-2", "above_valence_band_eV": 4.31, "below_conduction_band_eV": 1.78}, {"charges": "-2/-3", "above_valence_band_eV": 5.1, "below_conduction_band_eV": 0.99}, {"charges": "-3/-4", "above_valence_band_eV": 5.15, "below_conduction_band_eV": 0.94}], "capture_of_a_carrier": {"charge_before": -3, "captures": "hole", "zero_phonon_line_eV": 5.1, "relaxation_energy_eV": 1.56, "mean_phonon_energy_meV": 90, "huang_rhys_factor": null, "classical_barrier_to_nonradiative_capture_eV": 2.0, "emission_peak_if_radiative_eV": 3.54, "emission_width_at_300_K_eV": 0.91}}}, "DD-RSH-CAM": {"method": {"name": "DD-RSH-CAM supercell at one k-point, with the atoms relaxed from where r²SCAN left them after a search in PBEsol, and corrected for its size, with r²SCAN's changes of energy in a larger supercell of 192 atoms", "program": "Our DFT code, after the semilocal runs in VASP 6.6.1, with our own scripts for the search, the relaxations and the size correction", "known_error": "As it's run here, against 16 measured levels of s and p elements on a site (13 in Si or Ge), this method was 0.10 eV off on average, or 10% of the gap (42% at worst), and mostly too high, where guessing mid-gap is 31% off. That passed our mark. It gave no value for 2 more. The tests of the method as it's run here weren't blind: the calculation, and our rules for which values count, were refined after results on those cases had been seen, though nothing was fitted to them. Localised holes have come out over 1 eV too deep, which for Li in MgO is over 150% of the measured depth."}, "values": {"host_band_gap_eV": 7.12, "stable_charges": [4, 3, 2, 1, 0, -2, -3, -4], "further_charges_may_be_stable": true, "transition_levels": [{"charges": "+4/+3", "above_valence_band_eV": 1.29, "below_conduction_band_eV": 5.84}, {"charges": "+3/+2", "above_valence_band_eV": 1.43, "below_conduction_band_eV": 5.69}, {"charges": "+2/+1", "above_valence_band_eV": 1.56, "below_conduction_band_eV": 5.57}, {"charges": "+1/0", "above_valence_band_eV": 1.72, "below_conduction_band_eV": 5.41}, {"charges": "0/-2", "above_valence_band_eV": 5.08, "below_conduction_band_eV": 2.05}, {"charges": "-2/-3", "above_valence_band_eV": 5.83, "below_conduction_band_eV": 1.29}, {"charges": "-3/-4", "above_valence_band_eV": 5.87, "below_conduction_band_eV": 1.25}], "capture_of_a_carrier": {"charge_before": 1, "captures": "electron", "zero_phonon_line_eV": 5.41, "relaxation_energy_eV": 1.53, "mean_phonon_energy_meV": 54, "huang_rhys_factor": 28.0, "classical_barrier_to_nonradiative_capture_eV": 2.46, "emission_peak_if_radiative_eV": 3.88, "emission_width_at_300_K_eV": 0.77}}}}, "agreement": "The functionals r²SCAN, HSE06 and DD-RSH-CAM agree that this defect can turn positive (a donor level) or negative (an acceptor level), but not on its charges: in r²SCAN it is stable at a charge of +3, +1, 0, −2, −3 and −4; in HSE06 at +4, +3, +2, 0, −2, −3 and −4; in DD-RSH-CAM at +4, +3, +2, +1, 0, −2, −3 and −4. A level counts here however deep it is, and needn't dope the crystal. In r²SCAN a state at a disputed charge isn't counted, so that difference may not be real. Further charges may be stable in each. Of the levels that can be compared, (+3/+2) differs most: HSE06 and DD-RSH-CAM put it 11% and 20% of the way up their gaps, and differ by 9% of the gap. Levels that aren't settled in r²SCAN are left out of this comparison, and may differ more. These results aren't independent: the hybrids start from r²SCAN's structures and spins, or from each other's, and try no other charge, and r²SCAN takes HSE06's band edges. At a charge of −4 their spins differ, with a net moment of 2 μB in r²SCAN, 0 μB in HSE06 and 0 μB in DD-RSH-CAM.", "formation_energy_from_the_elements_in_mid_gap": {"about": "The guest comes from its element at 0 K, and any atom that it replaces returns to its own, so no compound limits their chemical potentials. The Fermi level is in the middle of HSE06's gap, and each method has its own lowest charge there. The elements have r²SCAN's structures and magnetic orders in each method, but for weak moments and moves worth under 0.05 eV, and any change that r²SCAN found in a larger supercell is added in each. Unless it's noted otherwise, the r²SCAN and rev-vdW-DF2 values are VASP's, shifted by our DFT code's difference from it on single points in r²SCAN. The HSE06 value comes from the same code and supercells as its levels, with no dispersion forces. The rev-vdW-DF2 value comes from single points in VASP on r²SCAN's structures and spins, at each charge within 0.5 eV of the lowest in r²SCAN. HSE06's and rev-vdW-DF2's formation energies haven't been checked against measurements. HSE06's value rests on elemental Hf, and a hybrid is poorly suited to a metal with partly filled d bands. The shift of VASP's values is 0.38 eV downwards.", "r²SCAN": {"program": "VASP, shifted towards our DFT code", "charge": 0, "energy_eV": 9.53}, "HSE06": {"program": "our DFT code", "charge": 0, "energy_eV": 9.11, "by_charge_with_fermi_level_at_valence_band_top_eV": {"+4": 5.93, "+3": 6.6, "+2": 7.27, "0": 9.11, "−2": 17.73, "−3": 22.83, "−4": 27.98}}, "rev-vdW-DF2": {"program": "VASP, shifted towards our DFT code", "charge": 0, "energy_eV": 9.05}, "agreement": {"on_the_sign": "they agree", "spread_eV": 0.48, "spread_as_percent_of_the_mean_size": 5}}, "explaining_quantities": {"about": "These are for the first supercell, and the charges that came out stable, except those whose energy is only an estimate. Each functional relaxes from the last one's structure, and stops once it's predicted to gain under 8 meV more (16 in r²SCAN, after its first step), so distances may be a few hundredths of an Å off its own minimum, or still the last one's. One k-point can split bonds that should be equal, by as much as 6% for a soft centre in a narrow gap, and so a splitting of that size doesn't show a real distortion. A guest's move off its site may be false too. Orbitals are Kohn–Sham ones at the supercell's one k-point, which misses the band edges, and count from that functional's own valence-band top with no correction for the cell's charge, so they aren't transition levels. The nearest atoms needn't all be bonded.", "host_band_edges_on_r²SCAN's_structure_with_the_mean_potentials_aligned": {"r²SCAN": {"valence_band_top_eV": 0.0, "conduction_band_bottom_eV": 4.9}, "HSE06": {"valence_band_top_eV": -0.73, "conduction_band_bottom_eV": 5.36}}, "host_static_permittivity_in_r²SCAN_principal_values": [19.2, 22.0, 23.7], "r²SCAN": {"moments_and_shares": "within VASP's atomic spheres", "nearest_atoms_of_the_replaced_atom_Å": {"O": [2.03, 2.11, 2.13, 2.13, 2.14, 2.23, 2.26]}, "by_charge": {"+4": {"is_settled": false, "nearest_atoms_Å": {"O": [1.25, 1.31, 1.34, 2.75, 2.89, 3.02], "Hf": [2.88]}, "guest_off_its_site_Å": 1.15, "largest_move_of_a_host_atom_Å": 1.12, "the_cell's_moment_μB": 0, "highest_filled_orbital": {"eV": 0.02, "percent_on_the_guest": 0}, "lowest_empty_orbital": {"eV": 3.58, "percent_on_the_guest": 0}}, "+3": {"nearest_atoms_Å": {"O": [1.28, 1.31, 1.31, 2.69, 2.86, 2.88], "Hf": [2.81]}, "guest_off_its_site_Å": 1.27, "largest_move_of_a_host_atom_Å": 1.34, "the_cell's_moment_μB": 1, "moment_on_the_guest_μB": 0.0, "highest_filled_orbital": {"eV": 0.0, "percent_on_the_guest": 0}, "lowest_empty_orbital": {"eV": 0.54, "percent_on_the_guest": 0}}, "+1": {"nearest_atoms_Å": {"O": [1.28, 1.3, 1.31, 2.86, 2.87, 3.03], "Hf": [2.82]}, "guest_off_its_site_Å": 1.27, "largest_move_of_a_host_atom_Å": 0.42, "percent_of_the_trapped_carrier_on_the_guest": 0}, "0": {"no_atom_moved_in_this_functional": true, "nearest_atoms_Å": {"O": [1.28, 1.3, 1.32, 2.85, 2.87, 3.02], "Hf": [2.81]}, "guest_off_its_site_Å": 1.29, "largest_move_of_a_host_atom_Å": 0.41, "the_cell's_moment_μB": 0, "highest_filled_orbital": {"eV": 0.08, "percent_on_the_guest": 0}, "lowest_empty_orbital": {"eV": 4.5, "percent_on_the_guest": 24}}, "-2": {"nearest_atoms_Å": {"O": [1.3, 1.32, 2.62, 2.67, 2.72, 2.78], "Hf": [2.47]}, "guest_off_its_site_Å": 1.64, "largest_move_of_a_host_atom_Å": 1.0, "the_cell's_moment_μB": 0, "highest_filled_orbital": {"eV": 0.85, "percent_on_the_guest": 26}, "lowest_empty_orbital": {"eV": 4.64, "percent_on_the_guest": 36}}, "-3": {"nearest_atoms_Å": {"O": [1.37, 1.43, 2.65, 2.77, 2.86], "Hf": [2.36, 2.81]}, "guest_off_its_site_Å": 1.57, "largest_move_of_a_host_atom_Å": 1.03, "the_cell's_moment_μB": 1, "moment_on_the_guest_μB": 0.37, "highest_filled_orbital": {"eV": 3.05, "percent_on_the_guest": 39}, "lowest_empty_orbital": {"eV": 4.74, "percent_on_the_guest": 17}}, "-4": {"is_settled": false, "nearest_atoms_Å": {"O": [1.31, 2.5, 2.59, 2.59, 2.62], "Hf": [2.29, 2.51]}, "guest_off_its_site_Å": 2.09, "largest_move_of_a_host_atom_Å": 0.91, "the_cell's_moment_μB": 2, "moment_on_the_guest_μB": 0.67, "highest_filled_orbital": {"eV": 2.86, "percent_on_the_guest": 43}, "lowest_empty_orbital": {"eV": 3.99, "percent_on_the_guest": 23}}}}, "HSE06": {"moments_and_shares": "Hirshfeld's and Voronoi's, in our DFT code", "nearest_atoms_of_the_replaced_atom_Å": {"O": [2.03, 2.11, 2.13, 2.13, 2.14, 2.23, 2.25]}, "by_charge": {"+4": {"nearest_atoms_Å": {"O": [1.24, 1.3, 1.32, 2.75, 2.9, 3.01], "Hf": [2.88]}, "guest_off_its_site_Å": 1.14, "largest_move_of_a_host_atom_Å": 1.13, "the_cell's_moment_μB": 0, "highest_filled_orbital": {"eV": 0.04, "percent_on_the_guest": 0}, "lowest_empty_orbital": {"eV": 5.38, "percent_on_the_guest": 0}}, "+3": {"nearest_atoms_Å": {"O": [1.26, 1.29, 1.29, 2.62, 2.85, 2.87], "Hf": [2.8]}, "guest_off_its_site_Å": 1.28, "largest_move_of_a_host_atom_Å": 1.37, "the_cell's_moment_μB": 1, "moment_on_the_guest_μB": 0.0, "highest_filled_orbital": {"eV": 0.02, "percent_on_the_guest": 0}, "lowest_empty_orbital": {"eV": 2.31, "percent_on_the_guest": 0}}, "+2": {"nearest_atoms_Å": {"O": [1.27, 1.29, 1.3, 2.68, 2.85, 2.9], "Hf": [2.79]}, "guest_off_its_site_Å": 1.28, "largest_move_of_a_host_atom_Å": 1.24, "the_cell's_moment_μB": 0, "highest_filled_orbital": {"eV": 0.21, "percent_on_the_guest": 0}, "lowest_empty_orbital": {"eV": 5.76, "percent_on_the_guest": 8}}, "0": {"nearest_atoms_Å": {"O": [1.26, 1.28, 1.3, 2.87, 2.88, 3.0], "Hf": [2.83]}, "guest_off_its_site_Å": 1.26, "largest_move_of_a_host_atom_Å": 0.43, "the_cell's_moment_μB": 0, "highest_filled_orbital": {"eV": 0.1, "percent_on_the_guest": 0}, "lowest_empty_orbital": {"eV": 5.85, "percent_on_the_guest": 18}}, "-2": {"nearest_atoms_Å": {"O": [1.29, 1.31, 2.63, 2.68, 2.71, 2.79], "Hf": [2.49]}, "guest_off_its_site_Å": 1.63, "largest_move_of_a_host_atom_Å": 1.0, "the_cell's_moment_μB": 0, "highest_filled_orbital": {"eV": 1.04, "percent_on_the_guest": 36}, "lowest_empty_orbital": {"eV": 5.96, "percent_on_the_guest": 33}}, "-3": {"nearest_atoms_Å": {"O": [1.36, 1.43, 2.65, 2.77, 2.86], "Hf": [2.37, 2.81]}, "guest_off_its_site_Å": 1.57, "largest_move_of_a_host_atom_Å": 1.03, "the_cell's_moment_μB": 1, "moment_on_the_guest_μB": 0.51, "highest_filled_orbital": {"eV": 3.47, "percent_on_the_guest": 48}, "lowest_empty_orbital": {"eV": 5.9, "percent_on_the_guest": 26}}, "-4": {"nearest_atoms_Å": {"O": [1.29, 2.45, 2.53, 2.55], "Hf": [2.34, 2.52, 2.56]}, "guest_off_its_site_Å": 2.02, "largest_move_of_a_host_atom_Å": 0.77, "the_cell's_moment_μB": 0, "highest_filled_orbital": {"eV": 2.92, "percent_on_the_guest": 44}, "lowest_empty_orbital": {"eV": 5.18, "percent_on_the_guest": 46}}}}, "DD-RSH-CAM": {"moments_and_shares": "Hirshfeld's and Voronoi's, in our DFT code", "nearest_atoms_of_the_replaced_atom_Å": {"O": [2.03, 2.11, 2.12, 2.13, 2.14, 2.23, 2.27]}, "by_charge": {"+4": {"nearest_atoms_Å": {"O": [1.23, 1.29, 1.31, 2.76, 2.9, 3.01], "Hf": [2.86]}, "guest_off_its_site_Å": 1.16, "largest_move_of_a_host_atom_Å": 1.14, "the_cell's_moment_μB": 0, "highest_filled_orbital": {"eV": 0.03, "percent_on_the_guest": 0}, "lowest_empty_orbital": {"eV": 6.6, "percent_on_the_guest": 0}}, "+3": {"nearest_atoms_Å": {"O": [1.25, 1.28, 1.28, 2.63, 2.85, 2.88], "Hf": [2.79]}, "guest_off_its_site_Å": 1.29, "largest_move_of_a_host_atom_Å": 1.41, "the_cell's_moment_μB": 1, "moment_on_the_guest_μB": 0.0, "highest_filled_orbital": {"eV": 0.01, "percent_on_the_guest": 0}, "lowest_empty_orbital": {"eV": 3.8, "percent_on_the_guest": 0}}, "+2": {"nearest_atoms_Å": {"O": [1.25, 1.27, 1.29, 2.7, 2.83, 2.91], "Hf": [2.78]}, "guest_off_its_site_Å": 1.3, "largest_move_of_a_host_atom_Å": 1.27, "the_cell's_moment_μB": 0, "highest_filled_orbital": {"eV": 0.16, "percent_on_the_guest": 0}, "lowest_empty_orbital": {"eV": 6.92, "percent_on_the_guest": 7}}, "+1": {"nearest_atoms_Å": {"O": [1.26, 1.27, 1.29, 2.86, 2.88, 3.05], "Hf": [2.81]}, "guest_off_its_site_Å": 1.28, "largest_move_of_a_host_atom_Å": 0.45, "the_cell's_moment_μB": 1, "moment_on_the_guest_μB": 0.0, "highest_filled_orbital": {"eV": 0.01, "percent_on_the_guest": 0}, "lowest_empty_orbital": {"eV": 3.87, "percent_on_the_guest": 0}}, "0": {"nearest_atoms_Å": {"O": [1.26, 1.27, 1.29, 2.87, 2.87, 3.03], "Hf": [2.81]}, "guest_off_its_site_Å": 1.28, "largest_move_of_a_host_atom_Å": 0.46, "the_cell's_moment_μB": 0, "highest_filled_orbital": {"eV": 0.05, "percent_on_the_guest": 0}, "lowest_empty_orbital": {"eV": 6.93, "percent_on_the_guest": 13}}, "-2": {"nearest_atoms_Å": {"O": [1.28, 1.29, 2.64, 2.7, 2.71, 2.8], "Hf": [2.51]}, "guest_off_its_site_Å": 1.63, "largest_move_of_a_host_atom_Å": 1.01, "the_cell's_moment_μB": 0, "highest_filled_orbital": {"eV": 1.26, "percent_on_the_guest": 39}, "lowest_empty_orbital": {"eV": 7.12, "percent_on_the_guest": 22}}, "-3": {"nearest_atoms_Å": {"O": [1.36, 1.42, 2.65, 2.79, 2.88], "Hf": [2.37, 2.85]}, "guest_off_its_site_Å": 1.57, "largest_move_of_a_host_atom_Å": 1.04, "the_cell's_moment_μB": 1, "moment_on_the_guest_μB": 0.53, "highest_filled_orbital": {"eV": 3.74, "percent_on_the_guest": 49}, "lowest_empty_orbital": {"eV": 7.01, "percent_on_the_guest": 22}}, "-4": {"nearest_atoms_Å": {"O": [1.28, 2.47, 2.52, 2.55], "Hf": [2.37, 2.51, 2.56]}, "guest_off_its_site_Å": 2.02, "largest_move_of_a_host_atom_Å": 0.76, "the_cell's_moment_μB": 0, "highest_filled_orbital": {"eV": 3.25, "percent_on_the_guest": 45}, "lowest_empty_orbital": {"eV": 6.29, "percent_on_the_guest": 45}}}}}, "structure": {"host": {"relaxed_in": "r²SCAN", "relaxed_by": "our DFT code", "cell": {"a": 5.246, "b": 5.03, "c": 5.059}, "sites": [["Hf", "4a", 0.0325, 0.2329, 0], ["O", "4a", 0.1329, 0.4299, 0.3604], ["O", "4a", 0.2322, 0.9611, 0.75]], "starting_structure": "a calculated one from the Materials Project"}, "defect_in_r²SCAN": {"supercell_vectors_Å": [[10.492, 0.0, 0.0], [5.246, -10.06, 0.0], [5.246, 0.0, -10.118]], "the_16_nearest_atoms_from_the_guest_by_charge_Å": {"+4, not settled": [["O", 0.38, 1.18, -0.17], ["O", -0.16, -0.63, 1.14], ["O", -0.44, -0.74, -1.03], ["O", -2.44, 1.09, -0.65], ["Hf", -1.54, -2.43, 0.14], ["O", -0.93, 1.81, 2.05], ["O", 2.4, -1.37, -1.24], ["O", 2.45, -1.28, 1.43], ["Hf", -1.91, 0.12, -2.48], ["Hf", -1.66, 2.77, 0.27], ["O", 0.26, -3.19, -0.55], ["Hf", -1.93, 0.17, 2.72], ["O", -2.79, -1.25, 1.38], ["Hf", 0.91, -2.24, -2.36], ["O", -2.98, -1.4, -1.17], ["Hf", 0.91, -2.19, 2.6]], "+3": [["O", -1.03, 0.4, -0.64], ["O", 0.05, -0.08, 1.3], ["O", 1.14, -0.19, -0.63], ["O", -0.57, -2.49, 0.84], ["Hf", 2.29, 1.63, -0.09], ["O", 0.64, 2.42, -1.38], ["O", 0.79, 2.52, 1.16], ["O", 0.75, -2.7, 1.16], ["O", -2.52, 0.47, 1.7], ["Hf", -0.84, 1.61, 2.48], ["Hf", -0.76, 1.51, -2.71], ["O", 2.68, 0.54, 1.7], ["O", 0.82, -2.74, -1.49], ["Hf", 1.92, -1.14, 2.45], ["O", 0.09, -0.21, -3.31], ["Hf", -3.13, 1.48, -0.06]], "+1": [["O", -1.03, 0.39, -0.65], ["O", 0.03, -0.09, 1.3], ["O", 1.14, -0.16, -0.63], ["Hf", 2.3, 1.63, -0.06], ["O", 0.64, 2.43, -1.37], ["O", 0.81, 2.48, 1.18], ["O", 0.87, -2.62, 1.25], ["Hf", -0.82, 1.59, 2.5], ["O", -2.52, 0.49, 1.74], ["O", 0.79, -2.71, -1.49], ["Hf", -0.72, 1.52, -2.72], ["O", -1.92, -2.31, 1.19], ["O", 2.71, 0.49, 1.69], ["Hf", 1.9, -1.25, 2.39], ["O", 0.13, -0.21, -3.34], ["Hf", -3.11, 1.49, -0.03]], "0": [["O", -1.03, 0.39, -0.65], ["O", 0.03, -0.09, 1.3], ["O", 1.14, -0.18, -0.64], ["Hf", 2.31, 1.6, -0.08], ["O", 0.82, 2.46, 1.16], ["O", 0.65, 2.42, -1.39], ["O", 0.87, -2.63, 1.21], ["Hf", -0.84, 1.59, 2.48], ["O", -2.53, 0.52, 1.74], ["O", -1.95, -2.24, 1.18], ["Hf", -0.71, 1.5, -2.74], ["O", 2.72, 0.46, 1.67], ["O", 0.79, -2.73, -1.53], ["Hf", 1.89, -1.28, 2.36], ["O", 0.13, -0.23, -3.37], ["Hf", -3.11, 1.48, -0.04]], "-2": [["O", -0.91, 0.06, -0.92], ["O", 1.18, -0.39, -0.45], ["Hf", -0.44, 0.95, 2.24], ["O", 1.16, 2.12, 1.04], ["O", 0.3, -0.88, 2.5], ["O", 0.9, 2.06, -1.52], ["O", -2.26, 0.11, 1.61], ["Hf", 2.56, 1.19, -0.18], ["Hf", -2.8, 1.11, -0.23], ["O", -1.52, 2.45, 0.95], ["Hf", -0.43, 1.11, -2.87], ["O", -1.65, -2.63, 1.01], ["O", -1.72, 2.37, -1.56], ["O", 2.98, 0.08, 1.64], ["O", 1.17, -3.03, 1.05], ["Hf", -0.14, 3.46, -0.26]], "-3": [["O", -1.11, 0.24, -0.75], ["O", 1.09, -0.48, -0.8], ["Hf", 2.03, 1.2, 0.04], ["O", 0.52, 2.25, -1.31], ["O", 0.8, 2.31, 1.3], ["Hf", -0.75, 1.08, 2.49], ["O", -0.07, -0.77, 2.75], ["Hf", -0.79, 1.23, -2.62], ["O", -2.53, 0.19, 1.78], ["O", 2.56, 0.16, 1.82], ["Hf", -3.08, 1.19, -0.02], ["O", 0.81, -2.93, 1.29], ["O", -1.83, 2.53, 1.18], ["O", 0.04, -0.48, -3.37], ["O", -2.0, -2.54, 1.24], ["Hf", 1.75, -1.59, 2.52]], "-4, not settled": [["O", -0.59, -0.48, -1.07], ["Hf", -0.15, 0.53, 2.22], ["O", 1.49, 1.73, 1.03], ["Hf", -2.41, 0.64, -0.21], ["O", 2.09, -1.01, -1.16], ["O", 1.21, 1.66, -1.59], ["O", -2.0, -0.3, 1.66], ["O", -1.31, 2.15, 1.01], ["Hf", 2.72, 0.58, -0.27], ["O", 0.61, -1.3, 2.41], ["O", -1.39, 1.92, -1.55], ["Hf", 0.17, 2.93, -0.25], ["Hf", -0.11, 0.64, -2.88], ["O", -1.35, -3.08, 1.0], ["O", -3.25, -1.06, -0.95], ["O", 3.23, -0.4, 1.56]]}}}, "notes": {"on all the methods": ["Charges from +4 to −4 were calculated, in a supercell of 96 atoms whose images lie 10.5 Å apart. There, at one mean-value k-point, away from Γ, VASP relaxed 205 defect structures with PBEsol, and then, with r²SCAN, the best at each charge that the defect held. A relaxation stops, often at its first step in the second functional, once it is predicted to gain under 4 meV more in the first or 8 meV in the second (16 after its first step), and that gain is counted. One that runs out of steps may have up to 50 meV left. The size correction (after Kumagai and Oba) uses a static permittivity of 19 to 24 by axis. Of the structures in PBEsol, 96 began from random distortions, at charges of +4, +3, +2, +1, 0, −2, −3 and −4, and 17 of these came to no usable end. Where PBEsol left other forms near the best there, the lowest few were relaxed in r²SCAN too. Last, twelve in PBEsol began from the best structure of a nearby charge. That stage, with its finds carried to nearby charges, lowered the first supercell's own state by 0.12 eV at −4. Since the first supercell's size can decide between close structures, one more of them, at a charge of +4, was relaxed in r²SCAN in a larger one too. No clearly lower state came of that.", "An electron that might trap itself beside it wasn't sought.", "Only the nearest neighbours are listed, so longer bonds may be left out.", "Every value leaves out spin–orbit coupling, which in r²SCAN narrows the host's gap by 0.05 eV (1%).", "The host was relaxed with its symmetry kept. On a coarser k-mesh that both codes took, VASP's gap with the supercell's PAW files differs from our DFT code's in HSE06 by −0.092 eV (−1.5%), and in DD-RSH-CAM by −0.169 eV (−2.4%). The conduction-band bottom is set by our DFT code's gap, so depths below it from VASP's cells would change by as much against VASP's own.", "DD-RSH-CAM's share of exact exchange comes from the electronic permittivity in r²SCAN, and wasn't made self-consistent. Fitted to the screening in the random-phase approximation on r²SCAN's bands, its inverse range is 1.53 Å⁻¹.", "The search can still miss a lower structure. In 91 settled defects of a random sample, twelve further random starting structures at each charge that they held lowered the least energy at some Fermi level by over 0.1 eV in 11, in r²SCAN's first supercell. The median of those falls was 0.4 eV (17% of the gap), and the largest 1.9 eV. Counting unstable charges too, 27 of 424 states fell by over 0.1 eV. This record's values include no such further random structures.", "At a charge of −4, the stage with random starts replaced the search's earlier state, for a gain of under 0.5 eV. That earlier state didn't go on to any larger supercell or hybrid, where it could be the lower. ", "To scale any error here, 0.1 eV is 1.6% of this crystal's gap in HSE06. The tests and other runs of ours that the methods' notes cite mostly used earlier builds of the programs."], "on r²SCAN": ["Aligned by the mean electrostatic potential, HSE06's valence-band top lies 0.73 eV below r²SCAN's, and its conduction-band bottom 0.46 eV above r²SCAN's, whose gap is 4.90 eV with the supercell's settings. Unless it is said below, a deep level stays put while those edges move, so its depth changes by that edge's shift.", "With r²SCAN, VASP also relaxed the states that are stable or nearly so in a larger supercell, of 192 atoms whose images lie 14.3 Å apart, and corrected them likewise. That changed their energies by +0.35 eV at +4, +0.18 eV at +3, +0.03 eV at +2, −0.05 eV at +1, +0.02 eV at +1 with the hole trapped, 0.00 eV at 0, −0.01 eV at −1, +0.10 eV at −2, +0.11 eV at −3 and +0.04 eV at −4. The results include those changes, while the structures and the relaxation that follows a capture are the first cell's. Any other charge takes the change of the nearest one that was repeated without a trapped carrier. Counting from the valence-band top, the first cell alone gave (+4/+3) at 0.56 eV; (+3/+1) unsettled at 0.62 eV; (+1/0) at 1.07 eV; (0/−2) at 4.02 eV; (−2/−3) at 4.76 eV; (−3/−4) at 5.02 eV. Not all of that is settled. A still larger cell might move (+4/+3) by up to as much again, either way.", "The level (+3/+1) isn't settled, since if the localised hole comes out too deep, it comes out too near the valence band. The crossing (+3/0) doesn't depend on that, and lies 0.71 eV above the valence-band top. At the level (+1/0) the hole is localised on a single O (one with 3 Hf neighbours). Its energy is taken from the orbital that it empties, in the distorted cell with that orbital filled, since r²SCAN would spread it out, and moves with the valence-band top from r²SCAN to HSE06. The level (0/−2) takes more than one electron at once (negative U), and there the charge −1 lies 0.64 eV higher.", "At a charge of 0, it has 3 O at 1.28 to 1.32 Å, where Hf had 7 O at 2.03 to 2.24 Å (of which 4 O are now 3.02 to 3.52 Å away), and lies 1.3 Å off the site. At a charge of −2, it has 2 O at 1.31 Å, where Hf had 7 O at 2.03 to 2.24 Å (of which 5 O are now 2.67 to 3.73 Å away), and lies 1.6 Å off the site, and one O atom has moved 1.0 Å away from the defect's site. At a charge of −3, with one unpaired electron and 53% of the atoms' spin on one C, it has 2 O at 1.37 to 1.43 Å, where Hf had 7 O at 2.03 to 2.24 Å (of which 5 O are now 2.86 to 3.75 Å away), and lies 1.6 Å off the site, and one O atom has moved 1.0 Å away from the defect's site. At a charge of +3, with one unpaired electron and 54% of the atoms' spin on one O, it has 3 O at 1.28 to 1.31 Å, where Hf had 7 O at 2.03 to 2.24 Å (of which 4 O are now 2.69 to 3.50 Å away), and lies 1.3 Å off the site, and one O atom has moved 1.3 Å off its site, and two O have formed a bond of 1.38 Å. At a charge of +4, it has 3 O at 1.25 to 1.34 Å, where Hf had 7 O at 2.03 to 2.24 Å (of which 4 O are now 3.02 to 4.04 Å away), and lies 1.1 Å off the site, and 2 O atoms have moved 0.9 to 1.1 Å away from the defect's site, and two O have formed a bond of 1.49 Å. At a charge of +1 the defect has the localised hole. 64% of its orbital is on one O, with 17% on another O nearby. The first O's 3 bonds to Hf, of 2.05 to 2.12 Å, lengthen by between 0.05 and 0.17 Å.", "At a charge of −3 the defect can capture a hole from the valence-band top, which frees 4.77 eV. The atoms then move, by 5.2 amu^½ Å in mass-weighted distance, and give 1.38 eV to phonons, so the emission peaks at 3.38 eV. Of that relaxation, 0.25 eV is the correction for the cell's size, mostly for the ions' polarisation beyond it. The motion and its forces are only those within the cell. By the forces that set off that motion, the phonons' mean energy is 80 meV. That makes the band 0.79 eV wide at half its height in the cold, and 0.82 eV at 300 K. The two states' parabolas cross 2.1 eV up, which is the classical barrier to capture without light. Any error in HSE06's gap passes into these energies. Stiff modes rule the phonons' mean energy, and far softer ones the atoms' motion, so that Huang–Rhys factor can't be trusted. The hole is taken from its band's edge, though by this method it first traps itself in this crystal, by 0.57 eV, which would lower the zero-phonon line by as much. In our tests of an earlier version of this method in GaN, emission peaks were 0.15 to 0.9 eV too low, or 4 to 26% of its gap.", "The spin isn't settled, since in the first supercell, with no unpaired electrons the charge of −4 lies only about 0.01 eV higher than with two. The search stops at a charge of −4, though the defect may have room for more electrons. So a level may be missing, and the formation energy too high where the Fermi level is high.", "At a charge of +4, some of the holes are in a bond between the host's own O atoms. In r²SCAN the lowest such bond that we found in the perfect crystal, calculated likewise, has its own level (+2/0) 0.42 eV above the valence-band top. The defect's state in r²SCAN lies only 0.12 eV lower than it would with such holes in such bonds far away, so they are taken as the host's, and that method counts no charge from +4 up. By this method a hole also traps itself in the perfect crystal, by 0.57 eV, so no more than the rest of its depth binds it to the defect. Whether a charge more positive than +3 is stable isn't known, since that turns on an energy that this method can't give.", "These numbers aren't settled, and are only for information. With the Fermi level at the valence-band top, the formation energy came out at −0.24 eV at a charge of +4. Counted from the valence-band top, the runs put the level (+4/+3) at 0.39 eV and the level (+3/+1) at 0.54 eV.", "O₂ is taken as no richer than at 1000 K and 1 bar, and all else is at 0 K. With the Fermi level less than 1.05 eV below the conduction-band bottom its energy is below zero, so it would form until it had pushed the Fermi level back.", "The size correction reaches 1.7 eV in the first supercell, so the energy at a charge of −4 is less sure. The charge −3 is stable by only 0.09 eV, which is within this method's error, so it may not be stable at all. Its structure at a charge of −4 isn't described here, and may differ by bonds that are broken or made. HSE06 often makes so wide a gap too narrow, by a few tenths of an eV or, in the widest, by over 2 eV, so levels may lie further from one edge or both than is given, and one just inside the true gap may be missed. The edges' error also passes into the formation energies of charged states, and of those with a shallow or localised carrier.", "At a charge of +3, some of the holes are in a bond between the host's own O atoms. In r²SCAN the lowest such bond that we found in the perfect crystal, calculated likewise, has its own level (+2/0) 0.42 eV above the valence-band top.", "The chemical potentials rest on energies at 0 K in r²SCAN, by our DFT code, of the elements, the host and any competing phases, each relaxed within its symmetry and searched for lower magnetic states in small cells. Those phases were picked from lists of known and predicted crystals by earlier calculations and learned potentials' estimates, so one may have been missed. Unmeasured cells that seem to be only the host with a little of the guest weren't counted.", "The formation energy depends only on the difference between the two chemical potentials, and other pairs may give the same.", "The potentials depend on a compound that is made of molecules, and is counted as a solid at 0 K. If it's a gas in a real growth, the defect's cost could differ by an eV or more.", "Between the charges +4 and +3 this C's Bader charge changes by only 0.01 e, so the carriers that make that difference probably lie mostly on the host's atoms.", "Between the charges +3 and 0 this C's Bader charge changes by only 0.01 e, so the carriers that make that difference probably lie mostly on the host's atoms.", "This C has no valence electron left to give once the defect's charge is 0, so at +4 the further holes are on the host's atoms."], "on HSE06": ["Our DFT code then relaxed the perfect cell and eleven of the defect's structures in HSE06, on the same lattice. The perfect cell's atoms moved by up to 0.01 Å, which gained 0.01 eV, and the defect's structures were given the same moves beforehand. The valence-band top and the gap of 6.09 eV are HSE06's by our DFT code for the crystal's own cell, whose atoms were relaxed likewise, but on a k-mesh and with its symmetry kept. That widened the gap by 0.01 eV.", "At each structure's end our DFT code searched for a lower electronic state, with the net spin free. The atoms were held in that search, so it can miss a state that is lower only once they have moved. For the states that count it found none more than 0.03 eV lower.", "With r²SCAN, VASP also relaxed the states that are stable or nearly so in a larger supercell, of 192 atoms whose images lie 14.3 Å apart, and corrected them likewise. That changed their energies by +0.35 eV at +4, +0.18 eV at +3, +0.03 eV at +2, +0.02 eV at +1, 0.00 eV at 0, −0.01 eV at −1, +0.10 eV at −2, +0.11 eV at −3 and +0.04 eV at −4. HSE06 wasn't run in that cell, and its energies at those charges are given the same changes. A still larger cell might move a level by up to as much again, either way. Any other charge takes the change of the nearest one that was repeated without a trapped carrier. Where its own hole is spread and not trapped, that state takes the change of the one without it.", "As the Fermi level rises through the gap, the defect's charge goes from +4 to +3, then +2, then 0, then −2, then −3, then −4. (+4/+3) lies 0.67 eV above the valence-band top and 5.43 eV below the conduction-band bottom. (+3/+2) lies 0.67 eV above the valence-band top and 5.42 eV below the conduction-band bottom. (+2/0) lies 0.92 eV above the valence-band top and 5.17 eV below the conduction-band bottom. It takes more than one electron at once, but there the charge +1 lies 0.06 eV higher, so near that a negative U isn't shown. (0/−2) lies 4.31 eV above the valence-band top and 1.78 eV below the conduction-band bottom. It takes more than one electron at once (negative U), and there the charge −1 lies 0.69 eV higher. (−2/−3) lies 5.10 eV above the valence-band top and 0.99 eV below the conduction-band bottom. (−3/−4) lies 5.15 eV above the valence-band top and 0.94 eV below the conduction-band bottom.", "Counting from the valence-band top, the study from r²SCAN's energies, in HSE06's gap of 6.08 eV on r²SCAN's structure, has (+4/+3) at 0.39 eV; (+3/+1) unsettled at 0.54 eV; (+1/0) at 1.05 eV; (0/−2) at 4.07 eV; (−2/−3) at 4.77 eV; (−3/−4) at 4.95 eV. That study's energy at a charge of +1 isn't plain r²SCAN's, whose self-interaction tends to spread a carrier. The trapped hole's energy is taken from its orbital, as calculated in the same structure without that carrier. Not all of that study's levels are settled.", "At a charge of 0, it has 3 O at 1.26 to 1.30 Å, where Hf had 7 O at 2.03 to 2.24 Å (of which 4 O are now 3.00 to 3.47 Å away), and lies 1.3 Å off the site. At a charge of +2, it has 3 O at 1.27 to 1.30 Å, where Hf had 7 O at 2.03 to 2.24 Å (of which 4 O are now 2.68 to 3.49 Å away), and lies 1.3 Å off the site, and one O atom has moved 1.2 Å off its site, and two O have formed a bond of 1.45 Å. At a charge of −2, it has 2 O at 1.30 Å, where Hf had 7 O at 2.03 to 2.24 Å (of which 5 O are now 2.68 to 3.70 Å away), and lies 1.6 Å off the site, and one O atom has moved 1.0 Å away from the defect's site. At a charge of +3, with one unpaired electron and 88% of the atoms' spin on two O, it has 3 O at 1.26 to 1.29 Å, where Hf had 7 O at 2.03 to 2.24 Å (of which 4 O are now 2.62 to 3.48 Å away), and lies 1.3 Å off the site, and one O atom has moved 1.4 Å off its site, and two O have formed a bond of 1.31 Å. At a charge of −3, with one unpaired electron and 52% of the atoms' spin on one C, it has 2 O at 1.36 to 1.43 Å, where Hf had 7 O at 2.03 to 2.24 Å (of which 5 O are now 2.86 to 3.73 Å away), and lies 1.6 Å off the site, and one O atom has moved 1.0 Å away from the defect's site.", "The defect's own relaxation in HSE06 gained 0.07 eV at +4, 0.15 eV at +3, 0.05 eV at +2, 0.38 eV at +1, 0.04 eV at 0, 0.02 eV at −1, 0.03 eV at −2, 0.02 eV at −3 and 0.02 eV at −4. With self-interaction taken out, the study in r²SCAN traps a hole 1.05 eV from the valence-band top, at a charge of +1. Methods can differ by half an eV or more on such a carrier, even on one structure.", "At a charge of −3 the defect can capture a hole from the valence-band top, which frees 5.10 eV. The atoms then move, by 5.1 amu^½ Å in mass-weighted distance, and give 1.56 eV to phonons, so the emission peaks at 3.54 eV. Of that relaxation, 0.27 eV is the correction for the cell's size, mostly for the ions' polarisation beyond it. The motion and its forces are only those within the cell. By the forces that set off that motion, the phonons' mean energy is 90 meV. That makes the band 0.88 eV wide at half its height in the cold, and 0.91 eV at 300 K. The two states' parabolas cross 2.0 eV up, which is the classical barrier to capture without light. Any error in HSE06's gap passes into these energies. Stiff modes rule the phonons' mean energy, and far softer ones the atoms' motion, so that Huang–Rhys factor can't be trusted. This hybrid's light, as it's calculated here, wasn't checked against measurement.", "The search stops at a charge of −4, though the defect may have room for more electrons. So a level may be missing where the Fermi level is high.", "The charges +3 and −3 are stable by 0.03 eV at most, which is within this method's error, so they may not all be stable. In the study in r²SCAN, but for the move of the valence-band top to HSE06's, the last hole at a charge of +4, +3 and +2 is bound hardly more deeply, if at all, than one that traps itself in the perfect crystal, which gains 0.57 eV with its self-interaction avoided. So it may belong or pass to the host, and those charges may not be stable. HSE06 often makes so wide a gap too narrow, by a few tenths of an eV or, in the widest, by over 2 eV, so levels may lie further from one edge or both than is given, and one just inside the true gap may be missed.", "The search can miss holes that are trapped on separate anions, and the hybrid was given a further start for them only where its notes say so, on one choice of atoms. So a state with several holes may lie lower than any here, by some tenths of an eV or more, which would move or add levels on the valence band's side.", "At a charge of +4, +3 or +2, some of the holes are in a bond between the host's own O atoms. In HSE06 the lowest such bond that we found in the perfect crystal, calculated likewise, has its own level (+2/0) 0.56 eV above the valence-band top. To move two of the defect's holes into one far away would cost 0.22 eV at +4, 0.54 eV at +3 and 0.73 eV at +2. The perfect crystal wasn't tried with several such bonds, which may attract each other, so a level at which a second one forms may still be the host's.", "This C has no valence electron left to give once the defect's charge is 0, so at +2 the further holes are on the host's atoms."], "on DD-RSH-CAM": ["Our DFT code then relaxed the perfect cell and eleven of the defect's structures in DD-RSH-CAM, on the same lattice. The perfect cell's atoms moved by up to 0.01 Å, which gained 0.03 eV, and the defect's structures were given the same moves beforehand. The valence-band top and the gap of 7.12 eV are DD-RSH-CAM's by our DFT code for the crystal's own cell, whose atoms were relaxed likewise, but on a k-mesh and with its symmetry kept. That widened the gap by 0.03 eV. DD-RSH-CAM's share of exact exchange falls from 100% at short range to 21% at long range, which is the inverse of the crystal's electronic permittivity, and is half way between at 0.3 Å. Where a band edge is made of d levels whose shell isn't full, DD-RSH-CAM's gap can be far too wide: by 1 to 3 eV in the monoxides from MnO to NiO (Liu et al., 2020, J. Phys.: Condens. Matter 32, 015502). In our tests it is 0.7 eV too wide in TiO₂, whose shell is empty, and in LiCoO₂, whose cobalt has no moment, it is 6.5 eV where HSE06 gives 4.2.", "At each structure's end our DFT code searched for a lower electronic state, with the net spin free. The atoms were held in that search, so it can miss a state that is lower only once they have moved. For the states that count it found none more than 0.03 eV lower.", "With r²SCAN, VASP also relaxed the states that are stable or nearly so in a larger supercell, of 192 atoms whose images lie 14.3 Å apart, and corrected them likewise. That changed their energies by +0.35 eV at +4, +0.18 eV at +3, +0.03 eV at +2, +0.02 eV at +1, 0.00 eV at 0, −0.01 eV at −1, +0.10 eV at −2, +0.11 eV at −3 and +0.04 eV at −4. DD-RSH-CAM wasn't run in that cell, and its energies at those charges are given the same changes. A still larger cell might move a level by up to as much again, either way. Any other charge takes the change of the nearest one that was repeated without a trapped carrier. Where its own hole is spread and not trapped, that state takes the change of the one without it.", "As the Fermi level rises through the gap, the defect's charge goes from +4 to +3, then +2, then +1, then 0, then −2, then −3, then −4. (+4/+3) lies 1.29 eV above the valence-band top and 5.84 eV below the conduction-band bottom. (+3/+2) lies 1.43 eV above the valence-band top and 5.69 eV below the conduction-band bottom. (+2/+1) lies 1.56 eV above the valence-band top and 5.57 eV below the conduction-band bottom. (+1/0) lies 1.72 eV above the valence-band top and 5.41 eV below the conduction-band bottom. (0/−2) lies 5.08 eV above the valence-band top and 2.05 eV below the conduction-band bottom. It takes more than one electron at once (negative U), and there the charge −1 lies 0.70 eV higher. (−2/−3) lies 5.83 eV above the valence-band top and 1.29 eV below the conduction-band bottom. (−3/−4) lies 5.87 eV above the valence-band top and 1.25 eV below the conduction-band bottom.", "Counting from the valence-band top, the study from r²SCAN's energies, in HSE06's gap of 6.1 eV, has (+4/+3) at 0.39 eV; (+3/+1) unsettled at 0.54 eV; (+1/0) at 1.05 eV; (0/−2) at 4.07 eV; (−2/−3) at 4.77 eV; (−3/−4) at 4.95 eV. That puts (+4/+3) 5.70 eV, (+1/0) 5.04 eV, (0/−2) 2.01 eV, (−2/−3) 1.31 eV and (−3/−4) 1.13 eV below HSE06's conduction-band bottom. That study's energy at a charge of +1 isn't plain r²SCAN's, whose self-interaction tends to spread a carrier. The trapped hole's energy is taken from its orbital, as calculated in the same structure without that carrier. Not all of that study's levels are settled.", "At a charge of 0, it has 3 O at 1.26 to 1.29 Å, where Hf had 7 O at 2.03 to 2.25 Å (of which 4 O are now 3.03 to 3.52 Å away), and lies 1.3 Å off the site. At a charge of +1, with one unpaired electron and 81% of the atoms' spin on one O, it has 3 O at 1.26 to 1.29 Å, where Hf had 7 O at 2.03 to 2.25 Å (of which 4 O are now 3.05 to 3.50 Å away), and lies 1.3 Å off the site. At a charge of +2, it has 3 O at 1.25 to 1.29 Å, where Hf had 7 O at 2.03 to 2.25 Å (of which 4 O are now 2.70 to 3.52 Å away), and lies 1.3 Å off the site, and one O atom has moved 1.3 Å off its site, and two O have formed a bond of 1.43 Å. At a charge of −2, it has 2 O at 1.28 Å, where Hf had 7 O at 2.03 to 2.25 Å (of which 5 O are now 2.71 to 3.73 Å away), and lies 1.6 Å off the site, and one O atom has moved 1.0 Å away from the defect's site. At a charge of +3, with one unpaired electron and 69% of the atoms' spin on one O, it has 3 O at 1.25 to 1.28 Å, where Hf had 7 O at 2.03 to 2.25 Å (of which 4 O are now 2.63 to 3.51 Å away), and lies 1.3 Å off the site, and one O atom has moved 1.4 Å off its site, and two O have formed a bond of 1.31 Å.", "The defect's own relaxation in DD-RSH-CAM gained 0.13 eV at +4, 0.23 eV at +3, 0.10 eV at +2, 0.53 eV at +1, 0.09 eV at 0, 0.04 eV at −1, 0.07 eV at −2, 0.03 eV at −3 and 0.06 eV at −4. With self-interaction taken out, the study in r²SCAN traps a hole 1.05 eV from the valence-band top, at a charge of +1. Methods can differ by half an eV or more on such a carrier, even on one structure.", "At a charge of +1 the defect can capture an electron from the conduction-band bottom, which frees 5.41 eV. The atoms then move, by 3.6 amu^½ Å in mass-weighted distance, and give 1.53 eV to phonons, so the emission peaks at 3.88 eV. Of that relaxation, 0.31 eV is the correction for the cell's size, mostly for the ions' polarisation beyond it. The motion and its forces are only those within the cell. By the forces that set off that motion, the phonons' mean energy is 54 meV, and so the Huang–Rhys factor is 28. That makes the band 0.68 eV wide at half its height in the cold, and 0.77 eV at 300 K. The two states' parabolas cross 2.5 eV up, which is the classical barrier to capture without light. Any error in DD-RSH-CAM's gap passes into these energies. Stiff modes rule the phonons' mean energy, so the Huang–Rhys factor is a lower bound. This hybrid's light, as it's calculated here, wasn't checked against measurement.", "The search stops at a charge of −4, though the defect may have room for more electrons. So a level may be missing where the Fermi level is high.", "The charges +3, +2, +1 and −3 are stable by 0.08 eV at most, which is within this method's error, so they may not all be stable. In the study in r²SCAN, the last hole at a charge of +4, +3 and +2 is bound hardly more deeply, if at all, than one that traps itself in the perfect crystal, which gains 0.57 eV with its self-interaction avoided. So it may belong or pass to the host, and those charges may not be stable.", "The search can miss holes that are trapped on separate anions, and the hybrid was given a further start for them only where its notes say so, on one choice of atoms. So a state with several holes may lie lower than any here, by some tenths of an eV or more, which would move or add levels on the valence band's side.", "At a charge of +4, +3 or +2, some of the holes are in a bond between the host's own O atoms. In DD-RSH-CAM the lowest such bond that we found in the perfect crystal, calculated likewise, has its own level (+2/0) 1.28 eV above the valence-band top. To move two of the defect's holes into one far away would cost 0.17 eV at +4, 0.43 eV at +3 and 0.72 eV at +2. The perfect crystal wasn't tried with several such bonds, which may attract each other, so a level at which a second one forms may still be the host's.", "This C has no valence electron left to give once the defect's charge is 0, so at +2 the further holes are on the host's atoms."]}, "run_times": ["HSE06 single point, with a search for lower states, in our DFT code (96 atoms): 19 s on one H200.", "HSE06 relaxation, with a search for lower states, in our DFT code (96 atoms): 15 s on one H200.", "HSE06 band edges of the host in our DFT code (12 atoms): 23 s on 16 vCPUs (AMD EPYC).", "HSE06 relaxation of the host's own cell in our DFT code (12 atoms): 108 s on 8 vCPUs (Intel Xeon).", "HSE06 band edges of the host in our DFT code (12 atoms): 85 s on 8 vCPUs (Intel Xeon).", "HSE06 relaxation, with a search for lower states, in our DFT code, 11 runs (96 atoms): 1,454 to 6,373 s each on 8 vCPUs (AMD EPYC, Intel Xeon).", "DD-RSH-CAM single point, with a search for lower states, in our DFT code (96 atoms): 39 s on one H200.", "DD-RSH-CAM relaxation, with a search for lower states, in our DFT code (96 atoms): 25 s on one H200.", "DD-RSH-CAM band edges of the host in our DFT code (12 atoms): 36 s on 16 vCPUs (AMD EPYC).", "DD-RSH-CAM relaxation of the host's own cell in our DFT code (12 atoms): 129 s on 8 vCPUs (AMD EPYC).", "DD-RSH-CAM band edges of the host in our DFT code (12 atoms): 186 s on 8 vCPUs (Intel Xeon).", "DD-RSH-CAM relaxation, with a search for lower states, in our DFT code, 11 runs (96 atoms): 2,613 to 8,427 s each on 8 vCPUs (AMD EPYC, Intel Xeon).", "HSE06 single point, with a search for lower states, in our DFT code (96 atoms): 678 s on 8 vCPUs (Intel Xeon).", "DD-RSH-CAM single point, with a search for lower states, in our DFT code (96 atoms): 1,417 s on 8 vCPUs (Intel Xeon).", "HSE06 single point of a reference in our DFT code, 2 runs (2 to 4 atoms): 24 to 61 s each on 8 vCPUs (AMD EPYC).", "r²SCAN single point, with a search for lower states, in our DFT code, 8 runs (96 atoms): 78 to 234 s each on 8 vCPUs (AMD EPYC, Intel Xeon).", "r²SCAN single point of a reference in our DFT code, 2 runs (2 to 4 atoms): 4 to 7 s each on 8 vCPUs (AMD EPYC).", "G₀W₀ of the host in our DFT code (12 atoms): 14 s on 16 vCPUs (AMD EPYC).", "G₀W₀ of a doped supercell in our DFT code, 3 runs (96 atoms): 176 to 326 s each on 16 vCPUs (AMD EPYC, Intel Xeon)."]}